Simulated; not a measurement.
{"formula": "PaCr2B6", "space_group": "Immm", "property": "electric field gradients and quadrupole couplings", "method": {"name": "r²SCAN", "program": "dft", "known_error": "In our tests on 74 crystals, 83 quadrupole couplings of various elements lay typically 10% from the measured ones, and within 25% four times in five, though small ones can be far off."}, "notes": ["The gradients are for atoms at rest. Vzz is the tensor's principal value of largest size. A coupling is the size of eQVzz/h, for the isotope's tabulated quadrupole moment Q (Stone, IAEA, INDC(NDS)-0833, 2021). A site's number counts its element's sites in the structure's order.", "Spin–orbit coupling is left out, which can move the gradients at and beside Pa. In our tests it moved some heavy elements' by next to nothing, and Bi's in Bi₂Se₃ by over half.", "The remaining notes are on the crystal's structure and ground state.", "Few compounds of Pa have been made, so a missing competing phase is likelier than usual.", "DFT can miss strong correlation in the 5f bands of protactinium, so the real states at the Fermi level may be quite different."], "caution": "Some of these results are doubtful; see the notes after them.", "structure": {"cell": {"a": 3.053, "b": 6.44, "c": 8.287}, "sites": [["Pa", "2a", 0, 0, 0], ["Cr", "4j", 0.5, 0, 0.3444], ["B", "4h", 0, 0.1437, 0.5], ["B", "8l", 0, 0.239, 0.3046]], "relaxed_in": "r²SCAN", "starting_structure": "a calculated one, made by putting other elements into a structure from the Materials Project or the Crystallography Open Database and relaxing it with the learned potential PET-OMat"}, "values": {"sites": {"Pa": {"Vzz_1e21_V_per_m2": null}, "Cr": {"Vzz_1e21_V_per_m2": 5.2, "asymmetry": 0.49, "isotope": "53Cr", "quadrupole_coupling_size_MHz": 18.9, "highest_NQR_line_MHz": 9.8}, "B1": {"Vzz_1e21_V_per_m2": -0.32, "asymmetry": 0.01, "Vzz_axis": "along c", "isotope": "11B", "quadrupole_coupling_size_MHz": 0.315, "highest_NQR_line_MHz": 0.158}, "B2": {"Vzz_1e21_V_per_m2": -0.59, "asymmetry": 0.91, "Vzz_axis": "at 30° to its shortest bond (to B)", "isotope": "11B", "quadrupole_coupling_size_MHz": 0.575, "highest_NQR_line_MHz": 0.325}}}, "ground_state": {"method": "r²SCAN", "program": "dft", "energy_above_hull_meV_per_atom": 0, "magnetic_order": "none"}, "notes_on_the_results": {"notes": ["In 10²¹ V/m², Vzz comes out as +40.2 (asymmetry 0.21) at Pa. That isn't given as a value, since the f shell may be partly filled, and this calculation can't be relied on for which of its orbitals are filled.", "By Löwdin's projections, B1's p orbital along the axis of Vzz holds 0.86 electrons, and the two across it 0.84 each on average; B2's p orbital along the axis of Vzz holds 0.89 electrons, and the two across it 0.81 each on average. These counts move charge from anions to cations, so they compare only between sites with like neighbours, and to about 0.03 electron. In our tests an imbalance of under 0.2 electron followed the gradient poorly.", "At Cr, a coarser mesh of k-points may change the gradient by up to a quarter, or by 0.04 × 10²¹ V/m² where it is small.", "Where the asymmetry is near 1, Vzz's sign and axis say little."]}, "run_times": {"this_property": ["r²SCAN single point with electric field gradients, 2 runs (9 atoms): 7 s (2,304 k-points) and 16 s (5,400 k-points) on 16 vCPUs (AMD EPYC).", "r²SCAN single point (9 atoms, 1,152 k-points, spin-polarised): 21 s on 16 vCPUs (AMD EPYC).", "Together these used 12 vCPU-minutes."]}}